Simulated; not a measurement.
{"material": "amorphous Co₆₁P₂₁Ta₁₈", "nominal_atomic_percent": {"Co": 61.0, "P": 21.0, "Ta": 18.0}, "how_its_cells_were_made": "The learned potential PET-OMat-S 1.0 cooled 4 melts of about 100 atoms (starting temperature 2000 to 2300 K) at 22 to 26 K/ps, with its pressure corrected to DFT's, to 45% of their starting temperature, and then to 300 K in a few ps. VASP, in r²SCAN at one k-point, with collinear spin from a ferromagnetic start, then relaxed each glass's atoms and volume at 0 K. So fast a quench leaves more disorder than a real glass has, and the composition may really crystallise or unmix.", "cell": "Number 4 of 4. One cell's values scatter about the glass's.", "atoms_in_the_cell": {"Co": 61, "P": 21, "Ta": 18}, "structure": {"method": "A learned potential's quench, relaxed in r²SCAN by VASP.", "cubic_cell_side_angstrom": 10.617, "positions_angstrom": {"Co": [[4.68, 3.41, 1.92], [4.46, 7.83, 3.11], [3.37, 2.73, 9.61], [0.82, 3.38, 6.68], [4.0, 6.62, 5.02], [8.98, 8.2, 0.86], [7.31, 1.26, 10.07], [4.24, 0.54, 7.41], [6.98, 2.33, 1.43], [8.3, 6.04, 7.16], [4.88, 9.18, 0.76], [0.29, 9.87, 0.99], [9.31, 5.67, 1.86], [8.54, 2.87, 5.55], [7.3, 0.59, 5.33], [9.69, 1.58, 9.13], [6.43, 0.65, 2.92], [1.24, 1.54, 0.22], [6.75, 4.85, 1.44], [4.87, 7.62, 9.04], [9.17, 3.82, 7.93], [5.05, 1.06, 0.86], [1.72, 1.49, 8.18], [2.72, 9.64, 3.92], [9.26, 10.51, 6.9], [5.89, 6.39, 6.94], [3.9, 1.51, 3.3], [5.97, 10.0, 9.03], [1.74, 7.23, 3.73], [6.41, 4.16, 6.07], [4.71, 5.19, 8.81], [0.86, 0.98, 5.83], [2.69, 4.14, 7.84], [3.04, 9.11, 8.1], [3.26, 6.56, 7.41], [4.15, 4.09, 4.34], [9.73, 8.0, 7.65], [3.4, 0.24, 9.76], [0.54, 7.25, 1.24], [0.74, 8.44, 9.68], [4.73, 0.17, 5.03], [2.71, 8.09, 1.6], [5.94, 3.4, 10.06], [7.16, 10.08, 0.93], [2.78, 10.45, 1.45], [10.46, 6.93, 5.58], [2.23, 3.28, 3.17], [0.04, 9.38, 4.94], [4.91, 6.72, 0.86], [2.22, 8.16, 5.85], [4.97, 2.96, 7.68], [0.84, 9.73, 7.39], [2.24, 3.93, 0.76], [0.5, 5.6, 7.69], [10.58, 3.21, 1.71], [7.26, 7.94, 8.19], [5.56, 5.58, 3.28], [8.75, 1.8, 3.25], [9.66, 7.61, 3.33], [6.91, 5.99, 9.9], [6.36, 9.18, 4.01]], "P": [[9.55, 0.71, 4.86], [0.18, 5.74, 3.59], [0.58, 0.01, 9.5], [7.18, 9.95, 7.22], [3.12, 8.63, 10.2], [6.16, 7.12, 4.74], [9.81, 4.83, 6.09], [1.28, 7.56, 7.72], [9.97, 1.94, 7.09], [0.8, 8.98, 2.86], [4.26, 4.73, 0.25], [5.61, 1.96, 5.88], [5.21, 1.44, 9.24], [6.98, 4.44, 8.28], [2.67, 10.32, 6.07], [6.74, 8.19, 10.38], [4.61, 10.05, 2.82], [2.95, 2.02, 1.44], [8.49, 3.75, 2.37], [0.43, 5.12, 0.65], [4.3, 4.8, 6.43]], "Ta": [[2.93, 2.33, 5.67], [2.33, 6.23, 9.84], [4.95, 8.69, 6.5], [7.12, 7.39, 2.24], [8.23, 8.33, 5.53], [9.35, 1.15, 0.92], [8.5, 3.77, 10.39], [0.7, 3.62, 9.32], [6.5, 3.04, 3.79], [0.08, 3.25, 4.24], [7.42, 1.9, 7.75], [8.14, 5.5, 4.3], [9.59, 6.44, 9.64], [3.09, 5.62, 2.48], [0.98, 0.89, 3.03], [8.77, 9.64, 9.44], [1.94, 5.23, 5.38], [8.66, 9.86, 2.97]]}}, "density": {"method": "The volume that VASP's r²SCAN gave after the learned potential's quench.", "known_error": "Against 31 measured amorphous metals it was 3% high on average, and its root-mean-square error in a change was 9%.", "g_per_cm3": 10.4}}